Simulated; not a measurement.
{"material": "amorphous SiO₂/largely crystalline HfO₂ with an oxide layer of Ti, at 3.6×10¹⁴ cations/cm²", "family": "thinner and thicker dipole layers between amorphous silica and largely crystalline hafnia", "design": {"dopant": "Ti", "codopant": null, "share": 50, "cations": 4}, "added_cations_1e14_per_cm2": {"Ti": 3.63}, "method": "Learned potentials made this structure. NEP89 quenched the two films, and PET-MAD relaxed them, and then, with every mass set to 25 u, melted the middle of the stack at 5000 K, held it at 3200 K for 4.5 ps, cooled it to 1400 K in 9 ps and then to 100 K, and relaxed it. r²SCAN at 500 eV (PAW, Γ point, dipole correction) then relaxed it for up to 12 steps, towards 0.12 eV/Å. Atoms tagged 0 stayed where the potentials put them, and those tagged 2 moved as one body. The undoped stacks' and crystalline oxides' values were calculated beforehand in the DFT code, with the same PAW files. A threshold shift is the vacuum step of a blank, which is the same stack with a layer of HfO₂, less this stack's. The blank's layer has as many cations as this one. What HSE06 adds to the blank is taken from a blank with eight. No cell was tested for whether bonds still join the silica to the hafnia.", "check_against_measurements": "At this dose the method failed its check. With La, Al and Y, mean shifts from the blank were 0.165 V off, where predicting no shift gives 0.166, though the three came out in the measured order. From the stack with no layer, which wasn't the check's zero, they were 0.05 V off. The measured values were interpolated or scaled from other doses, and the other elements and quantities are unchecked at this one. Measured with Ti alone, in other stacks: about +0.25 V for 1 nm of its oxide (Maeng et al., Applied Physics Letters 96, 082905, 2010).", "limits": "There is no silicon channel, gate metal or fixed charge, and the layer was put at the interface by hand. The potentials have no explicit long-range electrostatics. PET-MAD's energies favour large dipoles more than r²SCAN's do, so it probably exaggerates differences between layers. The slab's free faces can set its gap. The melt's height is fixed by an assumed volume for each oxide, which the added thickness mostly repeats.", "note": "This is one small glass. Its step scatters from glass to glass by 0.6 to 1.2 V, depending on the layer, so only the mean of many is a prediction. A state's shares are as the DFT code divides it among the atoms, and another division would give other shares.", "zero_of_the_shifts": "The blank only adds HfO₂ to HfO₂, which should shift nothing, yet its vacuum step lies 0.21 ± 0.05 V from that of the stack with no layer, for an unknown cause. So the zero of these shifts is unsure by about that much, and those from the blank were mostly more negative than the measured ones. This layer's mean shift is negative from the blank and positive from the stack with no layer, so the calculation doesn't show which way it moves a threshold.", "threshold_shift_of_all_cells_V": {"mean": -0.083, "standard_error": 0.065, "cells": 126, "mean_from_the_stack_with_no_layer": 0.122}, "r2SCAN": {"vacuum_step_hafnia_less_silica_eV": -0.69, "slab_gap_eV": 2.789, "highest_filled_state_shares": {"O": 0.95, "Si": 0.0, "Hf": 0.04, "Ti": 0.0}, "lowest_empty_state_shares": {"O": 0.2, "Si": 0.01, "Hf": 0.0, "Ti": 0.79}, "threshold_shift_V": -0.582, "largest_force_left_eV_per_angstrom": 0.068, "dopants": {"Ti": {"effective_coordination_number": 4.04, "oxygen_bond_angstrom": 1.853, "share_of_its_oxygens_on_Si": 0.47, "share_of_its_oxygens_on_Hf": 0.6}}, "Si_O_Si_bridges": 43, "oxygens_on_one_Si": 10, "O_O_bonds": 0}, "structure_from_the_learned_potentials": {"cell_angstrom": [10.5, 10.5, 28.0], "elements": "O Si O O O Si Si Si Si O O Si O O O O Si O O O O O O Si O Si O O O O O Si O O O O Si O O Si O O Si O Si Si O O O Si Si Si Si O Si Si O Si O O O Si Si O O O O O O O O O O Hf O O O Hf Hf Hf O O O Hf O O O O Hf Hf Hf Hf O Hf Hf O O O O O Hf Hf O O O Hf Hf Hf O O O O O O O Hf O O O O O O O Hf O O Hf Hf Hf O O Hf O O O O Hf O O O O O O Hf Ti O O Ti O Ti Ti O O O O O", "tags": "100111011111110000011000110101110111101010111000010100011101000001110001222211122121211111112122112221212221222211121112211212122111221122112212111111111111", "positions_angstrom": [[5.477, 2.53, 12.519], [4.524, 10.298, 6.013], [1.972, 4.996, 6.559], [3.881, 10.382, 10.359], [3.812, 4.27, 11.175], [4.848, 2.956, 13.935], [3.104, 3.962, 7.129], [1.13, 6.129, 11.516], [5.611, 7.795, 10.436], [0.556, 8.769, 10.605], [6.866, 6.027, 13.264], [0.979, 8.842, 12.204], [4.544, 10.353, 13.288], [7.163, 2.686, 10.328], [4.598, 0.019, 7.651], [3.506, 0.895, 5.35], [0.924, 6.164, 7.024], [7.426, 4.479, 6.406], [9.435, 8.549, 8.723], [9.22, 3.54, 15.319], [8.191, 9.149, 12.779], [1.912, 10.171, 6.954], [0.801, 6.593, 8.593], [9.848, 1.529, 6.357], [9.252, 5.405, 13.544], [7.944, 4.894, 12.65], [3.828, 8.836, 5.789], [7.006, 0.609, 11.848], [4.62, 3.964, 6.462], [1.074, 5.139, 14.973], [5.047, 6.309, 10.027], [10.458, 7.604, 9.592], [3.237, 8.404, 8.307], [3.274, 3.238, 13.574], [7.132, 8.244, 10.84], [3.65, 5.825, 13.318], [3.935, 9.723, 11.922], [7.57, 10.186, 7.606], [7.849, 3.26, 12.776], [2.565, 8.672, 6.833], [0.144, 9.624, 13.339], [9.697, 3.078, 6.764], [6.92, 2.225, 11.867], [2.435, 6.307, 10.516], [3.0, 4.478, 12.577], [2.15, 1.126, 6.232], [9.974, 0.565, 7.67], [9.91, 5.659, 6.64], [6.497, 2.114, 6.993], [3.677, 5.376, 9.98], [7.138, 0.727, 6.422], [7.75, 9.736, 11.325], [8.919, 4.444, 7.112], [8.658, 4.427, 8.73], [4.135, 9.626, 8.936], [7.368, 4.169, 9.692], [5.476, 8.758, 9.171], [9.921, 4.971, 15.057], [6.092, 4.233, 8.608], [2.39, 9.566, 12.213], [2.488, 2.455, 7.128], [8.942, 10.105, 8.488], [6.124, 3.7, 7.065], [1.508, 7.546, 6.35], [8.492, 1.073, 5.578], [7.656, 5.113, 11.018], [8.606, 10.402, 10.082], [10.219, 6.39, 10.717], [3.309, 4.565, 8.594], [6.03, 0.002, 5.477], [0.724, 1.404, 5.5], [1.422, 4.695, 12.227], [3.582, 2.629, 20.833], [5.332, 3.746, 21.114], [0.086, 5.156, 20.632], [5.326, 5.117, 22.583], [1.919, 9.251, 18.941], [7.206, 0.124, 18.483], [7.017, 5.351, 18.507], [7.085, 1.163, 22.223], [7.083, 10.406, 20.641], [10.343, 9.054, 16.951], [1.831, 10.366, 22.595], [5.322, 2.557, 17.265], [7.08, 7.88, 20.824], [3.536, 1.272, 16.938], [1.857, 1.272, 18.929], [1.154, 7.282, 12.647], [0.715, 9.783, 15.241], [3.592, 10.41, 18.513], [0.0, 5.187, 18.432], [1.879, 2.491, 17.429], [3.571, 5.157, 20.632], [8.64, 2.803, 17.116], [8.836, 3.744, 21.117], [8.829, 5.119, 22.584], [7.124, 9.161, 17.091], [5.112, 6.494, 18.532], [8.838, 10.367, 22.593], [5.333, 10.367, 22.597], [5.33, 8.997, 21.124], [3.568, 5.182, 18.51], [3.58, 10.405, 20.64], [9.013, 1.212, 18.455], [0.085, 2.63, 20.834], [3.576, 6.408, 22.217], [1.833, 3.747, 21.12], [0.169, 10.416, 18.481], [0.084, 10.407, 20.636], [0.079, 7.881, 20.827], [5.336, 2.31, 22.643], [1.825, 7.56, 22.647], [6.927, 3.934, 17.077], [1.721, 8.057, 15.358], [8.738, 7.969, 15.116], [3.584, 1.16, 22.223], [8.728, 3.989, 18.903], [4.063, 6.447, 15.969], [3.539, 3.784, 17.061], [1.835, 2.309, 22.651], [5.331, 7.557, 22.645], [5.46, 4.308, 14.61], [5.282, 3.959, 18.972], [7.078, 6.41, 22.213], [0.648, 0.913, 16.638], [7.075, 5.156, 20.628], [5.452, 7.946, 17.102], [8.831, 8.998, 21.12], [0.085, 1.158, 22.224], [5.917, 7.836, 14.769], [5.36, 1.194, 18.733], [8.742, 7.823, 17.229], [7.087, 2.63, 20.83], [8.826, 7.559, 22.644], [8.846, 9.217, 18.992], [1.855, 4.05, 19.045], [1.829, 8.998, 21.121], [3.578, 7.88, 20.833], [2.339, 0.31, 14.739], [7.032, 6.642, 16.946], [1.829, 5.118, 22.594], [8.834, 2.31, 22.65], [5.241, 9.133, 18.909], [0.079, 6.411, 22.217], [5.107, 6.078, 14.374], [8.895, 6.487, 18.765], [7.077, 1.452, 16.889], [4.012, 0.192, 15.102], [4.155, 9.424, 16.503], [7.573, 7.825, 13.881], [2.127, 6.425, 15.807], [4.704, 8.296, 11.697], [9.717, 5.904, 16.451], [0.136, 3.497, 17.363], [5.037, 1.863, 15.106], [1.836, 6.181, 17.637]]}, "structure_after_r2SCAN": {"cell_angstrom": [10.5, 10.5, 28.0], "elements": "O Si O O O Si Si Si Si O O Si O O O O Si O O O O O O Si O Si O O O O O Si O O O O Si O O Si O O Si O Si Si O O O Si Si Si Si O Si Si O Si O O O Si Si O O O O O O O O O O Hf O O O Hf Hf Hf O O O Hf O O O O Hf Hf Hf Hf O Hf Hf O O O O O Hf Hf O O O Hf Hf Hf O O O O O O O Hf O O O O O O O Hf O O Hf Hf Hf O O Hf O O O O Hf O O O O O O Hf Ti O O Ti O Ti Ti O O O O O", "tags": "100111011111110000011000110101110111101010111000010100011101000001110001222211122121211111112122112221212221222211121112211212122111221122112212111111111111", "positions_angstrom": [[5.284, 2.288, 12.248], [4.524, 10.298, 6.013], [1.972, 4.996, 6.559], [3.833, 10.298, 10.379], [3.826, 4.305, 11.201], [4.713, 2.688, 13.699], [3.104, 3.962, 7.129], [1.028, 5.983, 11.402], [5.678, 7.725, 10.325], [0.597, 8.682, 10.547], [6.811, 5.84, 13.177], [0.989, 8.643, 12.132], [4.608, 10.184, 13.207], [7.151, 2.55, 10.181], [4.598, 0.019, 7.651], [3.506, 0.895, 5.35], [0.924, 6.164, 7.024], [7.426, 4.479, 6.406], [9.435, 8.549, 8.723], [9.21, 3.122, 15.042], [8.088, 9.083, 12.719], [1.912, 10.171, 6.954], [0.801, 6.593, 8.593], [9.848, 1.529, 6.357], [9.212, 5.063, 13.369], [7.841, 4.666, 12.575], [3.828, 8.836, 5.789], [6.831, 0.427, 11.628], [4.62, 3.964, 6.462], [1.03, 4.734, 14.712], [5.031, 6.284, 9.915], [10.422, 7.569, 9.56], [3.237, 8.404, 8.307], [3.128, 2.992, 13.391], [7.233, 8.102, 10.679], [3.352, 5.629, 13.446], [3.974, 9.544, 11.88], [7.57, 10.186, 7.606], [7.643, 3.042, 12.666], [2.565, 8.672, 6.833], [0.109, 9.467, 13.187], [9.697, 3.078, 6.764], [6.771, 2.039, 11.681], [2.39, 6.264, 10.497], [2.851, 4.32, 12.518], [2.15, 1.126, 6.232], [9.974, 0.565, 7.67], [9.91, 5.659, 6.64], [6.497, 2.114, 6.993], [3.66, 5.37, 9.975], [7.138, 0.727, 6.422], [7.734, 9.625, 11.237], [8.919, 4.444, 7.112], [8.658, 4.427, 8.73], [4.135, 9.626, 8.936], [7.363, 4.071, 9.644], [5.498, 8.781, 9.144], [9.89, 4.571, 14.826], [6.092, 4.233, 8.608], [2.476, 9.18, 12.219], [2.488, 2.455, 7.128], [8.942, 10.105, 8.488], [6.124, 3.7, 7.065], [1.508, 7.546, 6.35], [8.492, 1.073, 5.578], [7.591, 4.975, 10.974], [8.654, 10.374, 10.086], [10.122, 6.322, 10.62], [3.309, 4.565, 8.594], [6.03, 0.002, 5.477], [0.724, 1.404, 5.5], [1.314, 4.501, 12.005], [3.557, 2.154, 20.544], [5.307, 3.271, 20.826], [0.06, 4.681, 20.344], [5.3, 4.642, 22.295], [1.889, 8.807, 18.65], [7.184, -0.287, 18.217], [7.0, 4.926, 18.233], [7.06, 0.688, 21.935], [7.058, 9.931, 20.353], [10.313, 8.626, 16.696], [1.806, 9.892, 22.307], [5.316, 2.165, 17.029], [7.055, 7.405, 20.536], [3.524, 0.891, 16.719], [1.823, 0.842, 18.666], [1.006, 7.076, 12.583], [0.718, 9.426, 15.064], [3.556, 9.991, 18.261], [-0.015, 4.772, 18.153], [1.856, 2.1, 17.191], [3.546, 4.682, 20.344], [8.618, 2.378, 16.832], [8.811, 3.27, 20.828], [8.804, 4.644, 22.296], [7.098, 8.763, 16.829], [5.13, 6.057, 18.34], [8.813, 9.892, 22.305], [5.308, 9.893, 22.308], [5.305, 8.523, 20.836], [3.547, 4.791, 18.209], [3.554, 9.93, 20.352], [8.987, 0.781, 18.168], [0.06, 2.155, 20.546], [3.551, 5.933, 21.929], [1.808, 3.272, 20.832], [0.134, 9.982, 18.226], [0.059, 9.932, 20.348], [0.054, 7.406, 20.539], [5.311, 1.835, 22.355], [1.8, 7.085, 22.359], [6.912, 3.532, 16.775], [1.739, 7.673, 15.151], [8.662, 7.599, 14.854], [3.559, 0.685, 21.935], [8.707, 3.549, 18.608], [4.09, 6.068, 15.895], [3.517, 3.393, 16.769], [1.81, 1.834, 22.362], [5.305, 7.082, 22.357], [5.368, 4.059, 14.284], [5.255, 3.521, 18.683], [7.052, 5.935, 21.924], [0.606, 0.522, 16.399], [7.05, 4.681, 20.34], [5.423, 7.558, 16.927], [8.806, 8.523, 20.832], [0.06, 0.684, 21.936], [5.773, 7.597, 14.616], [5.342, 0.758, 18.47], [8.702, 7.402, 16.972], [7.062, 2.156, 20.542], [8.801, 7.085, 22.356], [8.82, 8.778, 18.715], [1.85, 3.615, 18.756], [1.803, 8.523, 20.832], [3.553, 7.406, 20.545], [2.36, -0.068, 14.57], [6.986, 6.243, 16.68], [1.804, 4.643, 22.306], [8.809, 1.835, 22.362], [5.223, 8.703, 18.674], [0.053, 5.937, 21.929], [5.02, 5.836, 14.262], [8.862, 6.057, 18.503], [7.039, 1.037, 16.615], [4.013, -0.117, 14.992], [4.105, 9.039, 16.337], [7.423, 7.668, 13.706], [2.145, 6.02, 15.475], [4.839, 8.179, 11.64], [9.662, 5.493, 16.202], [0.113, 3.094, 17.08], [4.957, 1.638, 14.893], [1.809, 5.729, 17.32]]}, "run_times": ["melt and quench of 2 cells with the learned potential PET-MAD, 64 runs (156 atoms): 2,020 to 5,730 s each on 4 vCPUs (AMD EPYC, Intel Xeon).", "r²SCAN relaxation, 128 runs (156 atoms): 102 to 724 s each on 16 vCPUs (AMD EPYC, Intel Xeon).", "HSE06 single point, 4 runs (156 atoms): 364 to 575 s each on 16 vCPUs (AMD EPYC)."]}